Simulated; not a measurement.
{"formula": "B2H6", "space_group": "P2_1/c", "property": "electric field gradients and quadrupole couplings", "method": {"name": "r²SCAN+rVV10", "program": "dft", "known_error": "In our tests on 74 crystals, 83 quadrupole couplings of various elements lay typically 10% from the measured ones, and within 25% four times in five, though small ones can be far off."}, "notes": ["The gradients are for atoms at rest. Vzz is the tensor's principal value of largest size. A coupling is the size of eQVzz/h, for the isotope's tabulated quadrupole moment Q (Stone, IAEA, INDC(NDS)-0833, 2021). A site's number counts its element's sites in the structure's order.", "Our tests had no ²H.", "The remaining notes are on the crystal's structure and ground state.", "In a crystal of molecules, the gap in r²SCAN+rVV10 was typically 35 to 45% narrower than by G₀W₀ in our tests."], "caution": "Some of these results are doubtful; see the notes after them.", "values": {"sites": {"B": {"Vzz_1e21_V_per_m2": 2.82, "asymmetry": 0.85, "Vzz_axis": "at 90° to the line to its nearest atom, an H", "isotope": "11B", "quadrupole_coupling_size_MHz": 2.77, "highest_NQR_line_MHz": 1.54}, "H1": {"Vzz_1e21_V_per_m2": 1.99, "asymmetry": 0.05, "isotope": "2H", "quadrupole_coupling_size_MHz": 0.137, "highest_NQR_line_MHz": 0.105}, "H2": {"Vzz_1e21_V_per_m2": -1.32, "asymmetry": 0.22, "isotope": "2H", "quadrupole_coupling_size_MHz": 0.092, "highest_NQR_line_MHz": 0.074}, "H3": {"Vzz_1e21_V_per_m2": 2.01, "asymmetry": 0.03, "isotope": "2H", "quadrupole_coupling_size_MHz": 0.139, "highest_NQR_line_MHz": 0.105}}}, "structure": {"cell": {"a": 4.222, "b": 6.114, "c": 6.011, "beta": 115.87}, "sites": [["B", "4e", 0.1469, 0.0437, 0.1471], ["H", "4e", 0.0992, 0.5077, 0.821], ["H", "4e", 0.143, 0.6322, 0.5202], ["H", "4e", 0.3907, 0.1544, 0.1693]], "relaxed_in": "r²SCAN+rVV10", "starting_structure": "a measured one from the Crystallography Open Database"}, "ground_state": {"method": "r²SCAN+rVV10", "program": "dft", "energy_above_hull_meV_per_atom": 14, "magnetic_order": "none"}, "notes_on_the_results": {"notes": ["By Löwdin's projections, B's p orbital along the axis of Vzz holds 0.51 electrons, and the two across it 0.93 each on average. These counts move charge from anions to cations, so they compare only between sites with like neighbours, and to about 0.03 electron. In our tests such counts followed large changes of a gradient, but not always those of about 10%.", "Where the asymmetry is near 1, Vzz's sign and axis say little.", "The remaining notes are on the crystal's structure and ground state.", "Its volume ends 12% smaller than in the measured structure from which it began. The calculation leaves out thermal and zero-point expansion."]}, "run_times": {"this_property": ["r²SCAN+rVV10 single point with electric field gradients (16 atoms, 264 k-points): 4 s on 16 vCPUs (AMD EPYC).", "r²SCAN+rVV10 single point (16 atoms, 264 k-points): 4 s on 16 vCPUs (AMD EPYC).", "Together these used 2.1 vCPU-minutes."]}}